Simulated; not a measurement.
{"formula": "AlSiP3", "space_group": "Pnma", "property": "Seebeck coefficient against doping and temperature", "of": {"carriers": "electrons"}, "method": {"name": "Boltzmann equation at a constant relaxation time, on HSE06's bands with spin–orbit coupling, as our own script fitted them to its levels and r²SCAN's", "program": "The DFT code and BoltzTraP2 26.3.1", "known_error": "In our tests on 16 doped crystals with gaps under 1 eV in r²SCAN, it missed 66 measured coefficients by 20 μV/K in the median, and nine in ten by under 70. Our checks add no k-points between the lines that a note describes, so a value can occasionally be off by several times what they show, above all where many bands cross near an edge, as in a supercell."}, "notes": ["Each mass is that of one parabolic band with as many electrons and the same conductivity or Seebeck coefficient. Those are of the electrons alone, and count the undoped crystal's own among them.", "The values without an axis are for grains of all orientations side by side.", "While one sign of carrier conducts, the coefficient depends on how the relaxation time changes with energy, and not on its length. The second set of values has scattering in proportion to the density of states, which in doped crystals missed measurements by more, nearly always falling short, and sometimes had the wrong sign.", "The highest power factor is sought among the dopings of 10¹⁷ to 10²¹ per cm³ that give the coefficient the carriers' own sign, and leave the Fermi level within 0.5 eV of the gap.", "Doping only moves the Fermi level in the static crystal's bands, which is crude at 10²¹ per cm³. Phonon drag and polarons are left out, and whether the crystal can be so doped or so heated isn't calculated."], "caution": "Some of these results are doubtful; see the notes after them.", "values": {"net_doping_per_cm3": [1e+18, 1e+19, 1e+20, 1e+21], "seebeck_coefficient_microvolt_per_K": {"300 K": [-401, -211, -69, null], "600 K": [-493, -298, -126, null], "900 K": [-472, -352, -170, null]}, "seebeck_coefficient_with_scattering_by_density_of_states_microvolt_per_K": {"300 K": [-353, -167, -40, null], "600 K": [-441, -246, -81, null], "900 K": [-458, -295, -116, null]}, "seebeck_coefficient_by_axis_microvolt_per_K": {"a": {"300 K": [-402, -212, -70, null], "600 K": [-496, -301, -128, null], "900 K": [-480, -354, -172, null]}, "b": {"300 K": [-401, -211, -70, null], "600 K": [-495, -300, -128, null], "900 K": [-541, -356, -175, null]}, "c": {"300 K": [-398, -208, -64, null], "600 K": [-487, -292, -118, null], "900 K": [-396, -342, -161, null]}}, "conductivity_over_relaxation_time_1e18_per_ohm_m_s": {"300 K": [0.092, 0.91, 8.4, null], "600 K": [0.087, 0.87, 8.2, null], "900 K": [0.094, 0.82, 7.8, null]}, "conductivity_over_relaxation_time_by_axis_1e18_per_ohm_m_s": {"a": {"300 K": [0.13, 1.3, 12, null], "600 K": [0.12, 1.2, 12, null], "900 K": [0.13, 1.2, 11, null]}, "b": {"300 K": [0.071, 0.7, 6.5, null], "600 K": [0.068, 0.67, 6.4, null], "900 K": [0.07, 0.64, 6.1, null]}, "c": {"300 K": [0.077, 0.75, 6.6, null], "600 K": [0.07, 0.69, 6.2, null], "900 K": [0.076, 0.63, 5.8, null]}}, "undoped_seebeck_coefficient_microvolt_per_K": {"600 K": -129, "900 K": -82}, "undoped_seebeck_coefficient_with_scattering_by_density_of_states_microvolt_per_K": {"600 K": -501, "900 K": -317}, "undoped_seebeck_coefficient_by_axis_microvolt_per_K": {"a": {"600 K": -149, "900 K": -112}, "b": {"600 K": -788, "900 K": -588}, "c": {"600 K": 186, "900 K": 174}}, "undoped_conductivity_over_relaxation_time_1e18_per_ohm_m_s": {"600 K": 0.0014, "900 K": 0.042}, "undoped_conductivity_over_relaxation_time_by_axis_1e18_per_ohm_m_s": {"a": {"600 K": 0.002, "900 K": 0.059}, "b": {"600 K": 0.00069, "900 K": 0.02}, "c": {"600 K": 0.0016, "900 K": 0.047}}, "undoped_carriers_of_each_sign_per_cm3": {"600 K": 9700000000000000.0, "900 K": 3e+17}, "fermi_level_above_the_conduction_band_bottom_eV": {"300 K": [-0.05, 0.01, 0.15, null], "600 K": [-0.17, -0.04, 0.13, null], "900 K": [-0.3, -0.12, 0.1, null]}, "conductivity_mass_in_electron_masses": {"300 K": [0.31, 0.31, 0.33, null], "600 K": [0.32, 0.33, 0.35, null], "900 K": [0.34, 0.34, 0.36, null]}, "seebeck_mass_in_electron_masses": {"300 K": [0.49, 0.49, 0.51, null], "600 K": [0.5, 0.5, 0.52, null], "900 K": [0.51, 0.51, 0.53, null]}, "highest_power_factor_over_relaxation_time_1e10_W_per_m_K2_s": {"300 K": 4.7, "600 K": 13, "900 K": 23}, "doping_at_that_power_factor_per_cm3": {"300 K": 3e+19, "600 K": 9e+19, "900 K": 2e+20}, "seebeck_coefficient_at_that_power_factor_microvolt_per_K": {"300 K": -131, "600 K": -135, "900 K": -137}, "gap_of_these_bands_eV": 0.87}, "structure": {"cell": {"a": 5.886, "b": 9.886, "c": 6.114}, "sites": [["Al", "4a", 0, 0, 0], ["Si", "4c", 0.0001, 0.25, 0.4378], ["P", "4c", 0.1136, 0.25, 0.0878], ["P", "8d", 0.1101, 0.0588, 0.6068]], "relaxed_in": "r²SCAN", "starting_structure": "a measured one from the Crystallography Open Database"}, "ground_state": {"method": "r²SCAN", "program": "dft", "energy_above_hull_meV_per_atom": 12, "magnetic_order": "none"}, "notes_on_the_results": {"notes": ["The bands are r²SCAN's, corrected by a fit to HSE06's own levels at 38 k-points. Near the edges the fit misses a point that is left out of it by about 1 meV, on average.", "The bands have a gap of 0.87 eV, against a gap of 0.52 eV in r²SCAN with spin–orbit coupling. HSE06 was made self-consistent on a thin k-mesh, which can widen a narrow gap by about 0.05 eV.", "Within 0.3 eV of their bottom, the conduction bands have minima at the zone-boundary point k = (0.5, 0, 0.5) (one valley, shared by 2 bands). Here k is in the reciprocal axes of the conventional cell. Valleys with a barrier of under 15 meV between them count as one. Where two bands cross, the interpolation can make the crossing look like a valley.", "The sums count the calculated bands' states within 1.2 eV of the band edges, with BoltzTraP2's limit on the Fermi function's argument (fd._FD_XMAX) set to 60. For the second set, our script finds the mean squared velocity at each energy in bins of 0.005 meV, on up to eight randomly shifted k-meshes.", "BoltzTraP2 interpolated the bands from 465 k-points that symmetry leaves distinct, and misses further points near the edges by about 1 meV. The crystal's lattice planes lie up to 9.9 Å apart, so each k-point near a band edge was put on a line of 12 across the zone, at right angles to those planes. As a check, the sums were repeated with lines of half as many, and with a Fourier series that is smoother from one line to the next, each time with other random shifts. That changes the given tables of Seebeck coefficients and conductivities by 3% or less, with a coefficient's size taken as at least 86 μV/K and at most 500.", "The undoped crystal's own electrons and holes change the coefficient by 10 μV/K or more up to 10¹⁸ per cm³ at 900 K, and the second set's often at heavier doping and lower temperature too. Those values hang on the gap, and on giving electrons and holes the same relaxation time.", "The undoped values hang on the gap, and the coefficient above all on the assumption that electrons and holes have the same relaxation time. At 600 K they hold only for a perfect crystal, since a real one's defects can outnumber so few carriers. At 300 K so few carriers cross the gap that they aren't given.", "A null Seebeck coefficient at one doping is where the Fermi level would lie over 0.5 eV beyond the gap, which wasn't calculated.", "The remaining notes are on the crystal's structure and ground state.", "At its size, the gap in r²SCAN is typically 20 to 40% too narrow, by our tests, and can be under half the real one."]}, "run_times": {"this_property": ["r²SCAN+SOC single point with band energies, 7 runs (20 atoms, 75 k-points): from 15 s (bands at 8 k-points) to 2.6 min (bands at 126 k-points) on 16 vCPUs, summing to 7.8 min.", "Gaussian-process model of a hybrid's correction to the bands, 3 runs: 1 s each on 4 vCPUs (Intel Xeon), summing to 3 s.", "HSE06+SOC single point with band energies, 2 runs (20 atoms, 18 k-points, light settings): 2.3 min (bands at 12 k-points) and 3.5 min (bands at 18 k-points) on 16 vCPUs (AMD EPYC).", "BoltzTraP2, band interpolation and Boltzmann transport, 3 runs (20 atoms, 8 bands): from 10 s to 19 s (both of those: 465 irreducible k-points) on 4 vCPUs (AMD EPYC), summing to 45 s.", "BoltzTraP2, band interpolation and search for valleys (20 atoms, 8 bands, 220 irreducible k-points): 6 s on 4 vCPUs (AMD EPYC).", "Together these used 3.7 vCPU-hours."]}}